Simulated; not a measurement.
{"formula": "AgNbO3", "space_group": "Pbcm", "property": "relaxed structure and ground state", "method": {"name": "r²SCANh", "program": "dft", "in_general": "The crystal is relaxed with density functional theory in a plane-wave PAW code, using r²SCANh, a hybrid of r²SCAN with a tenth of exact exchange, with spin. DFT starts from a learned potential's guess (PET-MAD or PET-OMat) where that lies near the starting structure, and from the starting structure too where the guess goes far. A few collinear magnetic orders are tried wherever a moment survives, and the relaxation keeps the starting symmetry unless such an order lowers it. All this is at 0 K, for perfectly ordered crystals, without zero-point energy, spin–orbit coupling, a Hubbard U or long-range dispersion forces. Here r²SCAN relaxes each crystal first and searches its magnetic orders. r²SCANh then relaxes it again on a coarser k-mesh, and its energy is corrected to the usual mesh by the change that r²SCAN shows between the two. That leaves an error of about 2 meV per atom in an insulator, and up to 20 in a metal. Where both functionals give a crystal no moments and a gap of over 0.15 eV, and r²SCAN shows that the coarser mesh displaces its structure, that is corrected in the same way."}, "structure": {"cell": {"a": 5.563, "b": 5.63, "c": 15.545}, "sites": [["Ag", "4c", 0.2423, 0.25, 0], ["Ag", "4d", 0.2386, 0.2208, 0.25], ["Nb", "8e", 0.2562, 0.718, 0.125], ["O", "4c", 0.8074, 0.25, 0], ["O", "4d", 0.304, 0.7702, 0.25], ["O", "8e", 0.0388, 0.0312, 0.6394], ["O", "8e", 0.4637, 0.039, 0.1106]], "relaxed_in": "r²SCANh", "starting_structure": "a measured one from the Crystallography Open Database", "before_relaxation": {"space_group": "Pbcm", "cell": {"a": 5.546, "b": 5.603, "c": 15.636}, "sites": [["Ag", "4c", 0.2445, 0.25, 0], ["Ag", "4d", 0.2423, 0.2274, 0.25], ["Nb", "8e", 0.2548, 0.7234, 0.125], ["O", "4c", 0.8043, 0.25, 0], ["O", "4d", 0.3022, 0.7664, 0.25], ["O", "8e", 0.0334, 0.0273, 0.6387], ["O", "8e", 0.4662, 0.0364, 0.1113]]}}, "values": {"volume_Å3_per_atom": 12.17, "density_g_per_cm3": 6.79, "formation_energy_eV_per_atom": -2.1, "band_gap_eV": 2.97, "least_direct_gap_eV": 3.01, "magnetic_order": "none"}, "measured": ["Measured at 292 K: a = 5.546 Å, b = 5.603 Å and c = 15.636 Å (Fábry et al., Acta Crystallographica C, 2000; COD 1100916). The relaxed volume is 0.2% larger. In the measured cell, the relaxed fractional coordinates put every atom within 0.05 Å of its measured place."], "notes_on_the_results": {"notes": ["Relaxed AgNbO₃: space group Pbcm, 40 atoms in the primitive cell, 12.17 Å³ per atom, 6.79 g/cm³", "Neighbours: Ag1 has 9 O (3 at 2.42 to 2.43 and 6 at 2.74 to 2.88 Å) [3 more O at 3.11 to 3.14 Å]. Ag2 has 8 O at 2.48 to 2.71 Å [2 more O at 3.03 to 3.11 Å]. Nb has 6 O at 1.87 to 2.18 Å [NbO₆ octahedron, uneven bonds, angles 83 to 99°]. O1 has 2 Nb at 1.98 Å (159° apart) and 3 Ag (1 at 2.42 and 2 at 2.83 Å). O2 has 2 Nb at 1.98 Å (157° apart) and 2 Ag at 2.56 Å. O3 and O4 have 2 Nb (1 at 1.87 and 1 at 2.16 to 2.18 Å) (152 to 165° apart) and 3 Ag at 2.43 to 2.88 Å. The shortest Ag–Nb distance is 3.28 Å, Ag–Ag 3.87 Å and Nb–Nb 3.88 Å.", "Formation energy: −2.100 eV per atom, from fcc Ag (space group Fm-3m), bcc Nb (space group Im-3m) and O₂ molecules.", "Magnetism: no moments.", "r²SCAN had relaxed the crystal to 12.24 Å³ per atom.", "Band gap (r²SCANh): 2.97 eV, indirect, from a point near k = (0.45, 0.15, 0) to a point near k = (0.5, 0.48, 0). The least direct gap is 3.01 eV, at a point near k = (0.5, 0.48, 0). On this structure r²SCAN's gap is 2.15 eV, and its least direct gap is 2.19 eV. Here k is in the reciprocal axes of the conventional cell."]}, "run_times": {"this_calculation": ["The learned potential PET-MAD, first guess at the structure, which DFT may not use (40 atoms): 9 s on 4 vCPUs (AMD EPYC).", "r²SCAN single point, 2 runs (40 atoms): 18 s (12 k-points) and 35 s (18 k-points, spin-polarised) on 4 vCPUs (AMD EPYC).", "r²SCAN single point, 2 runs (40 atoms, 100 k-points): 12 to 14 s each on 16 vCPUs (AMD EPYC).", "r²SCAN relaxation (40 atoms, 18 k-points, 7 steps): 12 s on 16 vCPUs (AMD EPYC).", "r²SCANh relaxation (40 atoms, 12 k-points, 7 steps): 97 s on 16 vCPUs (AMD EPYC).", "r²SCAN single point with band energies, 4 runs (40 atoms, 18 k-points): from 9 s (bands at 17 k-points) to 16 s (bands at 49 k-points) on 16 vCPUs (AMD EPYC), summing to 50 s.", "r²SCAN single point with band energies (40 atoms, 18 k-points, bands at 5 k-points): 24 s on 4 vCPUs (AMD EPYC).", "r²SCANh single point with band energies (40 atoms, 18 k-points, bands at 4 k-points): 63 s on 16 vCPUs (AMD EPYC).", "Together these used 72 vCPU-minutes."]}}